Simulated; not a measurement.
{"material": "amorphous In₁₂Te₇₁S₁₁Se₆", "nominal_atomic_percent": {"In": 12.0, "S": 11.0, "Se": 6.0, "Te": 71.0}, "how_its_cells_were_made": "A learned potential (a NEP) cooled 6 melts of about 100 atoms (starting temperature 1200 K) at 0.7 K/ps, under 0.3 GPa, and another, PET-MAD, annealed them. VASP, in r²SCAN+rVV10 without spin, then relaxed each glass's atoms and volume at 0 K. The melts were cooled under a load, which was chosen to bring six trial glasses near their measured densities. So fast a quench leaves more disorder than a real glass has, and the composition may really crystallise or unmix.", "caution": "Some of these results are doubtful; see the notes after them.", "cell": "Number 4 of 6. One cell's values scatter about the glass's.", "atoms_in_the_cell": {"In": 12, "S": 11, "Se": 6, "Te": 71}, "structure": {"method": "A learned potential's quench, last relaxed in r²SCAN+rVV10 by our DFT code.", "cubic_cell_side_angstrom": 14.961, "positions_angstrom": {"In": [[7.01, 5.17, 10.64], [6.21, 6.88, 6.38], [6.55, 3.33, 6.95], [11.51, 2.09, 7.25], [0.9, 2.94, 1.84], [13.37, 5.71, 7.15], [9.07, 2.11, 10.12], [12.72, 1.48, 1.15], [13.02, 3.62, 10.59], [9.99, 5.53, 8.76], [9.86, 4.84, 4.87], [13.68, 3.48, 4.52]], "S": [[13.99, 5.93, 4.74], [9.35, 3.26, 7.74], [0.15, 0.79, 0.74], [11.2, 2.75, 4.64], [10.93, 6.35, 6.5], [11.63, 1.67, 9.9], [13.74, 3.15, 7.15], [7.74, 6.7, 8.73], [13.44, 3.75, 1.94], [0.94, 2.29, 4.26], [7.37, 4.89, 5.11]], "Se": [[12.5, 6.02, 9.64], [9.45, 4.58, 11.32], [5.3, 6.11, 12.38], [6.45, 2.84, 9.57], [9.21, 6.29, 2.71], [4.55, 5.02, 7.42]], "Te": [[2.82, 4.66, 0.71], [12.89, 3.88, 13.47], [10.95, 10.53, 12.56], [6.63, 14.12, 0.28], [9.58, 8.89, 10.71], [13.32, 10.6, 11.14], [2.37, 8.64, 11.25], [13.73, 11.68, 3.11], [0.38, 1.81, 13.03], [3.21, 1.5, 7.44], [13.76, 9.4, 14.76], [4.41, 14.72, 5.7], [5.8, 13.89, 10.34], [4.46, 8.95, 7.61], [8.64, 8.53, 5.33], [1.72, 6.64, 4.61], [1.34, 6.51, 7.89], [1.57, 5.91, 10.74], [7.04, 0.78, 5.84], [7.76, 11.72, 14.53], [5.7, 10.32, 13.25], [4.29, 2.07, 11.5], [8.57, 8.15, 13.9], [1.76, 12.75, 6.2], [2.64, 13.19, 1.4], [2.19, 10.45, 1.02], [0.66, 13.61, 3.72], [2.99, 1.05, 13.72], [8.82, 10.63, 7.08], [8.28, 9.92, 2.86], [5.4, 2.01, 2.49], [2.65, 3.74, 5.77], [10.87, 1.53, 13.91], [6.5, 2.5, 13.26], [13.08, 13.3, 8.36], [4.98, 4.79, 2.48], [0.32, 5.73, 13.81], [0.3, 14.8, 7.43], [6.57, 6.34, 14.59], [10.68, 6.27, 13.9], [11.27, 14.9, 2.99], [11.2, 9.72, 1.51], [11.06, 9.93, 8.55], [8.15, 12.51, 3.76], [5.53, 12.92, 2.62], [12.4, 14.43, 12.11], [12.93, 12.93, 14.38], [14.26, 8.07, 12.23], [7.23, 11.45, 10.46], [10.99, 14.26, 6.75], [4.4, 7.6, 3.95], [11.44, 6.83, 1.63], [4.53, 9.01, 0.53], [8.11, 1.9, 2.73], [0.27, 9.41, 4.01], [0.05, 7.36, 1.19], [9.8, 13.02, 10.75], [5.64, 11.22, 6.41], [10.66, 12.94, 1.09], [1.35, 11.96, 12.75], [3.82, 10.54, 4.46], [3.42, 12.39, 9.12], [8.59, 14.38, 8.47], [8.05, 0.34, 12.22], [1.2, 13.46, 10.37], [9.03, 3.24, 0.45], [3.77, 13.14, 13.51], [13.58, 9.21, 6.3], [4.98, 8.27, 10.24], [0.72, 2.76, 10.3], [0.56, 9.17, 8.29]]}}, "density": {"method": "The volume that VASP's r²SCAN+rVV10 gave after the learned potential's quench.", "known_error": "It was about 4% under the measured density in 32 chalcogenide glasses and films.", "g_per_cm3": 5.59}, "thermal_conductivity": {"method": "Calculated by the harmonic theory of Allen and Feldman, in r²SCAN+rVV10 without spin, by our plane-wave PAW DFT code. That relaxed the cell's atoms again at its volume, to 0.003 eV/Å, and found its force constants by perturbation theory, at 300 eV and Γ. They were interpolated to 4×4×4 wavevectors. The long-ranged forces of the Born charges are left out in this cell, where the filled and empty levels at that k-point, which may be a defect's, lie within 0.5 eV, and the levels there are smeared by 0.05 eV. A mode's diffusivity sums its couplings to the others by the heat flux, and we gave that sum's delta function a Gaussian's standard deviation of 0.28 meV, which is four spacings of the lower half of the modes. The modes have Bose–Einstein statistics, and the structure is frozen at every temperature. Anharmonicity, the long free paths of sound waves, any electrons' heat and a film's interfaces are left out.", "known_error": "It usually reads low, and it failed its check on changes. For about 35 chalcogenide glasses and films at room temperature, it gave a median of about 0.75 of the measured value, and 0.6 to 1.15 for eight in ten. Most bulk selenides read about 0.7, as did Ge₂Sb₂Te₅, the best-measured film, while one laboratory's films and two Te-rich glasses mostly read high. It followed the changes among bulk Ge–Ga–Se glasses, but among like tellurides it did worse than assuming none. Other temperatures are unchecked, and many such glasses soften or crystallise below 600 K.", "at_300_k_w_per_m_k": 0.147, "along_x_y_and_z_at_300_k_w_per_m_k": [0.16, 0.129, 0.151], "by_temperature_w_per_m_k": {"100 K": 0.137, "150 K": 0.143, "200 K": 0.145, "250 K": 0.146, "300 K": 0.147, "400 K": 0.147, "500 K": 0.147, "600 K": 0.148}}, "notes_on_the_results": {"caution": ["Some or all of this glass's cells have partly unmixed, into domains about as wide as a cell. So the values can depend on the cell's size, and needn't be a uniform glass's. "]}, "run_times": ["r²SCAN+rVV10 relaxation, perturbation theory and Allen–Feldman sums in our DFT code (100 atoms): 2,713 s on 16 vCPUs (AMD EPYC)."]}